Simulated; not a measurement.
{"material": "amorphous SiO₂/largely crystalline HfO₂ with an oxide layer of 50% V and 50% Zr", "family": "dipole layers between amorphous silica and largely crystalline hafnia", "design": {"dopant": "V", "codopant": "Zr", "share": 50}, "added_cations_1e14_per_cm2": {"V": 3.63, "Zr": 3.63}, "method": "Learned potentials made this structure. NEP89 quenched the two films, and PET-MAD relaxed them, and then, with every mass set to 25 u, melted the middle of the stack at 5000 K, held it at 3200 K for 4.5 ps, cooled it to 1400 K in 9 ps and then to 100 K, and relaxed it. r²SCAN at 500 eV (PAW, Γ point, dipole correction) then relaxed it for up to 12 steps, towards 0.12 eV/Å. Atoms tagged 0 stayed where the potentials put them, and those tagged 2 moved as one body. The undoped stacks' and crystalline oxides' values were calculated beforehand in the DFT code, with the same PAW files. A threshold shift is the vacuum step of a blank, which is the same stack with a layer of HfO₂, less this stack's.", "check_against_measurements": "This method missed its check: for six elements, differences between mean shifts were 0.32 V off, where 0.25 was allowed and predicting no change gives 0.44. That supports a large change's direction, and not its size. The other quantities are unchecked. No measured shift was compared for V. No measured shift was compared for Zr.", "limits": "There is no silicon channel, gate metal or fixed charge, and the layer was put at the interface by hand. The potentials have no explicit long-range electrostatics. PET-MAD's energies favour large dipoles more than r²SCAN's do, so it probably exaggerates differences between layers. The slab's free faces can set its gap. The melt's height is fixed by an assumed volume for each oxide, which the added thickness mostly repeats.", "note": "This is one small glass. Its step scatters from glass to glass by 0.6 to 1.2 V, depending on the layer, so only the mean of many is a prediction. A state's shares are as the DFT code divides it among the atoms, and another division would give other shares.", "zero_of_the_shifts": "The blank only adds HfO₂ to HfO₂, which should shift nothing, yet its vacuum step lies 0.26 ± 0.05 V from that of the stack with no layer, for an unknown cause. So the zero of these shifts is unsure by about that much, and those from the blank were mostly more negative than the measured ones. This layer's mean shift is negative from the blank and positive from the stack with no layer, so the calculation doesn't show which way it moves a threshold.", "threshold_shift_of_all_cells_V": {"mean": -0.211, "standard_error": 0.069, "cells": 127, "mean_from_the_stack_with_no_layer": 0.052}, "r2SCAN": {"vacuum_step_hafnia_less_silica_eV": -1.159, "slab_gap_eV": 2.395, "highest_filled_state_shares": {"O": 0.94, "Si": 0.0, "Hf": 0.06, "Zr": 0.0, "V": 0.0}, "lowest_empty_state_shares": {"O": 0.28, "Si": 0.0, "Hf": 0.02, "Zr": 0.02, "V": 0.69}, "threshold_shift_V": -0.4, "largest_force_left_eV_per_angstrom": 0.109, "dopants": {"V": {"effective_coordination_number": 3.9, "oxygen_bond_angstrom": 1.73, "share_of_its_oxygens_on_Si": 0.06, "share_of_its_oxygens_on_Hf": 0.24}, "Zr": {"effective_coordination_number": 5.74, "oxygen_bond_angstrom": 2.113, "share_of_its_oxygens_on_Si": 0.05, "share_of_its_oxygens_on_Hf": 0.41}}, "Si_O_Si_bridges": 47, "oxygens_on_one_Si": 2, "O_O_bonds": 0}, "structure_from_the_learned_potentials": {"cell_angstrom": [10.5, 10.5, 30.0], "elements": "O O Si O O O O Si Si O O Si O O O Si O O Si Si Si O O Si O O O Si O O Si Si O O O O O Si Si O O O Si Si O O Si O O Si O O O O O O O O O Si O Si Si O O O O Si Si O O Si O Hf O Hf O Hf Hf O O Hf Hf O O O O Hf O O O O O O O Hf O Hf O Hf O Hf O O Hf O O Hf O O O Hf O Hf O O O O O Hf O O O Hf O O O O Hf Hf O Hf Hf Hf O O O Hf O O O O O Hf O O Zr O O V O O O O O V Zr O O V V O O O Zr O O O O Zr", "tags": "01110100010100111001001000001100110001001010111011101010000110101111011111221112112122221122211211111212211122222222111112111212122112122221122211111111111111111111111111", "positions_angstrom": [[2.293, 9.936, 7.35], [7.979, 0.478, 9.958], [5.186, 7.366, 12.16], [3.101, 4.926, 11.134], [10.026, 10.475, 7.555], [9.45, 6.309, 12.458], [7.614, 9.796, 6.246], [3.198, 8.731, 6.755], [0.568, 2.601, 8.823], [3.866, 0.915, 12.681], [9.346, 1.275, 5.458], [3.43, 9.844, 12.676], [1.461, 1.271, 8.83], [9.196, 4.045, 5.589], [5.586, 2.82, 12.244], [6.416, 5.886, 9.903], [6.722, 7.289, 12.762], [6.15, 9.936, 8.402], [1.002, 10.329, 8.249], [6.903, 3.57, 11.689], [3.392, 6.002, 7.632], [3.493, 7.612, 7.908], [7.38, 4.777, 12.65], [0.441, 7.893, 5.955], [5.853, 1.203, 6.44], [0.282, 7.858, 7.597], [1.754, 5.787, 7.698], [6.083, 5.442, 6.897], [7.8, 6.448, 10.543], [5.458, 0.55, 10.799], [0.398, 6.431, 8.407], [9.341, 2.633, 6.379], [6.457, 4.294, 10.28], [3.724, 2.552, 10.399], [2.081, 8.043, 5.683], [0.166, 2.857, 7.281], [4.703, 9.292, 6.274], [3.096, 3.956, 9.857], [6.062, 10.117, 6.785], [10.09, 9.16, 5.374], [2.555, 4.437, 13.706], [6.029, 2.026, 8.901], [2.829, 5.575, 12.562], [9.2, 10.286, 6.15], [0.82, 9.458, 9.588], [1.55, 3.728, 9.43], [0.612, 9.81, 11.148], [9.614, 5.577, 7.811], [10.163, 0.61, 11.419], [4.614, 1.748, 11.512], [9.732, 2.517, 9.703], [6.267, 6.156, 8.34], [4.121, 6.461, 13.013], [4.55, 5.86, 6.43], [2.072, 9.895, 11.805], [10.116, 6.56, 5.443], [7.469, 5.895, 6.124], [5.995, 3.833, 6.901], [8.076, 2.392, 7.358], [6.421, 0.571, 9.526], [4.585, 8.86, 12.066], [9.087, 5.544, 6.235], [8.998, 1.496, 10.709], [3.85, 4.76, 8.601], [10.373, 8.514, 11.734], [1.544, 6.563, 12.414], [5.241, 6.706, 10.67], [0.184, 6.946, 11.611], [6.465, 2.39, 7.383], [8.095, 2.466, 11.64], [0.363, 6.515, 10.023], [7.866, 6.261, 12.174], [6.345, 4.699, 20.65], [6.47, 8.731, 19.412], [4.659, 0.558, 22.617], [8.151, 1.819, 24.196], [3.123, 7.969, 17.115], [1.048, 6.081, 20.589], [2.778, 3.481, 19.307], [6.397, 2.97, 24.624], [4.444, 2.274, 18.908], [5.078, 6.259, 17.208], [9.897, 4.405, 23.093], [9.826, 10.054, 20.971], [4.658, 5.807, 22.611], [9.904, 0.529, 24.57], [1.148, 0.563, 22.612], [4.653, 7.067, 24.193], [1.242, 2.091, 18.752], [0.075, 8.451, 14.71], [9.907, 8.22, 24.623], [8.154, 8.535, 22.809], [4.656, 8.534, 22.804], [9.993, 7.216, 20.571], [9.935, 1.976, 20.585], [4.652, 1.82, 24.196], [6.328, 1.958, 20.591], [4.709, 6.064, 20.506], [4.645, 10.172, 18.881], [6.26, 3.385, 18.963], [2.778, 1.99, 20.754], [1.149, 1.82, 24.194], [2.722, 7.179, 20.204], [1.148, 3.287, 22.803], [1.15, 7.07, 24.189], [4.914, 7.486, 18.903], [6.401, 9.953, 20.999], [9.94, 3.481, 19.242], [6.408, 0.529, 24.567], [4.651, 3.281, 22.801], [2.9, 5.778, 24.555], [9.904, 9.657, 23.096], [8.147, 5.813, 22.612], [2.9, 4.4, 23.09], [8.148, 3.286, 22.805], [1.142, 5.81, 22.609], [4.332, 4.893, 18.803], [2.988, 4.69, 20.985], [6.421, 7.254, 20.894], [8.163, 0.881, 20.463], [3.019, 9.894, 20.943], [2.901, 8.217, 24.621], [7.863, 7.465, 18.862], [4.535, 0.936, 20.598], [9.852, 4.654, 21.004], [6.402, 5.778, 24.569], [9.804, 0.564, 17.048], [6.401, 8.219, 24.626], [2.995, 8.777, 19.005], [6.407, 9.653, 23.098], [8.159, 0.562, 22.614], [1.048, 0.606, 20.446], [8.282, 6.225, 20.478], [6.4, 4.404, 23.095], [5.784, 10.281, 16.54], [9.899, 2.971, 24.623], [2.901, 0.528, 24.563], [8.153, 7.067, 24.197], [2.9, 2.969, 24.621], [3.141, 9.23, 14.132], [1.41, 9.868, 18.908], [1.153, 8.537, 22.799], [9.898, 5.779, 24.565], [2.904, 9.653, 23.096], [4.139, 5.335, 15.727], [2.304, 3.548, 16.668], [2.035, 8.302, 15.423], [9.673, 7.952, 17.045], [6.571, 4.954, 17.598], [2.564, 4.761, 15.466], [8.296, 9.782, 15.555], [6.585, 7.219, 16.449], [1.633, 6.142, 15.622], [1.232, 10.013, 16.149], [7.633, 10.342, 18.741], [4.814, 0.855, 17.359], [1.119, 1.549, 16.706], [0.369, 2.554, 14.956], [8.158, 2.385, 15.513], [9.502, 3.396, 15.623], [9.874, 9.292, 16.033], [3.315, 1.051, 16.655], [8.108, 2.473, 18.875], [8.811, 5.155, 18.773], [8.246, 6.323, 17.114], [9.086, 5.081, 15.625], [10.098, 3.175, 17.203], [6.094, 2.105, 17.197], [1.149, 4.736, 19.088], [7.776, 0.793, 16.844]]}, "structure_after_r2SCAN": {"cell_angstrom": [10.5, 10.5, 30.0], "elements": "O O Si O O O O Si Si O O Si O O O Si O O Si Si Si O O Si O O O Si O O Si Si O O O O O Si Si O O O Si Si O O Si O O Si O O O O O O O O O Si O Si Si O O O O Si Si O O Si O Hf O Hf O Hf Hf O O Hf Hf O O O O Hf O O O O O O O Hf O Hf O Hf O Hf O O Hf O O Hf O O O Hf O Hf O O O O O Hf O O O Hf O O O O Hf Hf O Hf Hf Hf O O O Hf O O O O O Hf O O Zr O O V O O O O O V Zr O O V V O O O Zr O O O O Zr", "tags": "01110100010100111001001000001100110001001010111011101010000110101111011111221112112122221122211211111212211122222222111112111212122112122221122211111111111111111111111111", "positions_angstrom": [[2.293, 9.936, 7.35], [7.954, 0.5, 9.981], [5.172, 7.456, 12.164], [3.031, 4.901, 11.206], [10.026, 10.475, 7.555], [9.447, 6.339, 12.463], [7.614, 9.796, 6.246], [3.198, 8.731, 6.755], [0.568, 2.601, 8.823], [3.786, 0.984, 12.664], [9.346, 1.275, 5.458], [3.332, 9.923, 12.737], [1.461, 1.271, 8.83], [9.196, 4.045, 5.589], [5.574, 2.826, 12.26], [6.381, 5.956, 9.916], [6.71, 7.356, 12.76], [6.15, 9.936, 8.402], [1.002, 10.329, 8.249], [6.861, 3.626, 11.707], [3.392, 6.002, 7.632], [3.493, 7.612, 7.908], [7.36, 4.83, 12.671], [0.441, 7.893, 5.955], [5.853, 1.203, 6.44], [0.282, 7.858, 7.597], [1.754, 5.787, 7.698], [6.083, 5.442, 6.897], [7.781, 6.476, 10.557], [5.421, 0.555, 10.799], [0.398, 6.431, 8.407], [9.341, 2.633, 6.379], [6.359, 4.372, 10.33], [3.729, 2.58, 10.388], [2.081, 8.043, 5.683], [0.166, 2.857, 7.281], [4.703, 9.292, 6.274], [3.08, 3.981, 9.881], [6.062, 10.117, 6.785], [10.09, 9.16, 5.374], [2.334, 4.861, 13.876], [6.029, 2.026, 8.901], [2.774, 5.726, 12.558], [9.2, 10.286, 6.15], [0.813, 9.48, 9.599], [1.543, 3.735, 9.431], [0.547, 9.849, 11.148], [9.614, 5.577, 7.811], [10.132, 0.668, 11.426], [4.596, 1.77, 11.51], [9.72, 2.53, 9.684], [6.267, 6.156, 8.34], [4.144, 6.485, 12.96], [4.55, 5.86, 6.43], [1.988, 9.897, 11.845], [10.116, 6.56, 5.443], [7.469, 5.895, 6.124], [5.995, 3.833, 6.901], [8.076, 2.392, 7.358], [6.401, 0.573, 9.534], [4.51, 8.927, 12.205], [9.087, 5.544, 6.235], [8.966, 1.544, 10.706], [3.85, 4.76, 8.601], [10.233, 8.57, 11.682], [1.563, 6.77, 12.28], [5.237, 6.864, 10.638], [0.134, 7.02, 11.571], [6.465, 2.39, 7.383], [8.069, 2.546, 11.606], [0.306, 6.53, 10.009], [7.853, 6.313, 12.188], [5.869, 5.664, 20.701], [6.038, 9.693, 19.463], [4.201, 1.539, 22.672], [7.693, 2.801, 24.251], [2.609, 8.754, 17.233], [0.608, 7.036, 20.649], [2.322, 4.445, 19.342], [5.939, 3.952, 24.68], [4.0, 3.243, 18.952], [4.553, 7.24, 17.28], [9.44, 5.386, 23.149], [9.376, 11.028, 21.011], [4.201, 6.788, 22.667], [9.446, 1.51, 24.626], [0.69, 1.544, 22.668], [4.195, 8.048, 24.248], [0.776, 3.037, 18.822], [-0.333, 9.363, 14.643], [9.449, 9.201, 24.678], [7.697, 9.517, 22.865], [4.198, 9.515, 22.86], [9.558, 8.183, 20.617], [9.492, 2.952, 20.657], [4.194, 2.801, 24.251], [5.868, 2.928, 20.662], [4.257, 7.035, 20.569], [4.2, 11.133, 18.935], [5.82, 4.341, 19.023], [2.33, 2.961, 20.806], [0.691, 2.801, 24.25], [2.266, 8.164, 20.292], [0.69, 4.268, 22.859], [0.693, 8.052, 24.245], [4.46, 8.478, 18.984], [5.956, 10.919, 21.048], [9.491, 4.445, 19.304], [5.95, 1.51, 24.623], [4.193, 4.262, 22.856], [2.443, 6.759, 24.611], [9.446, 10.638, 23.152], [7.689, 6.794, 22.668], [2.442, 5.382, 23.146], [7.691, 4.267, 22.861], [0.685, 6.792, 22.665], [3.836, 5.892, 18.86], [2.524, 5.66, 21.037], [5.989, 8.224, 20.943], [7.715, 1.858, 20.521], [2.558, 10.863, 20.988], [2.444, 9.199, 24.677], [7.44, 8.435, 18.895], [4.082, 1.912, 20.653], [9.396, 5.631, 21.056], [5.944, 6.759, 24.624], [9.369, 1.422, 17.06], [5.944, 9.2, 24.682], [2.544, 9.74, 19.075], [5.949, 10.634, 23.154], [7.701, 1.543, 22.67], [0.598, 1.575, 20.492], [7.851, 7.198, 20.524], [5.942, 5.386, 23.151], [5.34, 11.194, 16.597], [9.441, 3.952, 24.678], [2.444, 1.509, 24.619], [7.695, 8.049, 24.252], [2.442, 3.95, 24.676], [2.952, 9.461, 14.234], [0.992, 10.874, 18.911], [0.696, 9.518, 22.854], [9.44, 6.76, 24.621], [2.447, 10.634, 23.152], [3.684, 6.216, 15.806], [1.892, 4.439, 16.828], [1.554, 9.03, 15.512], [9.24, 8.861, 16.979], [6.077, 5.934, 17.68], [2.169, 5.523, 15.525], [7.863, 10.716, 15.511], [6.08, 8.18, 16.525], [1.172, 6.892, 15.517], [0.823, 10.873, 16.121], [7.194, 11.317, 18.784], [4.387, 1.794, 17.416], [0.674, 2.405, 16.785], [-0.029, 3.465, 15.054], [7.739, 3.272, 15.549], [9.068, 4.304, 15.682], [9.448, 10.196, 15.968], [2.878, 1.956, 16.723], [7.658, 3.451, 18.978], [8.345, 6.108, 18.82], [7.737, 7.254, 17.161], [8.607, 5.977, 15.69], [9.621, 4.067, 17.27], [5.684, 3.022, 17.264], [0.692, 5.7, 19.138], [7.337, 1.681, 16.85]]}, "run_times": ["melt and quench of 2 cells with the learned potential PET-MAD, 64 runs (170 atoms): 2,926 to 6,431 s each on 4 vCPUs (AMD EPYC, Intel Xeon).", "r²SCAN relaxation, 128 runs (170 atoms): 110 to 1,240 s each on 16 vCPUs (AMD EPYC, Intel Xeon).", "HSE06 single point, 3 runs (170 atoms): 637 to 2,384 s each on 16 vCPUs (AMD EPYC, Intel Xeon)."]}